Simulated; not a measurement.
{"material": "amorphous Y₀.₇Hf₀.₃O₁.₄₁N₀.₁₆ on 4H-SiC", "family": "amorphous insulators on GaN and silicon carbide", "design": {"channel": "4H-SiC", "host": "Y", "guest": "Hf", "share": 0.3, "nitrogen": 0.1}, "what": "one cell of amorphous Y₀.₇Hf₀.₃O₁.₄₁N₀.₁₆", "formula": "Hf12Y28N6O57", "method": "Quenched from the melt with the learned potential PET-MAD, which also gave the vibrations, and relaxed with its cell in r²SCAN (our DFT code). The gap with vibrations is from one snapshot, so its difference from the gap at rest is noisy. A gap is at Γ. It passes over one filled level for every 20 anions, and up to as many empty ones that are spread over fewer than ten atoms. The optical permittivity is from r²SCAN in VASP.", "check_against_measurements": {"summary": "Barriers for holes were compared with 18 photoemission values from three groups, mostly of simple oxides on GaN. A change of insulator within one group's values was 0.63 eV off, against 1.03 eV for predicting no change, but among the metal oxides alone it was hardly better than predicting no change. Barriers for electrons failed the same check (1.6 eV off, no better than no change), and oxynitrides, the interface's own dipole and the other properties are unchecked.", "properties": {"barrier for holes": {"bar": "missed, with an error in a change of 0.63 eV, where 0.5 was allowed and predicting no change gives 1.03", "least_change_taken_as_resolved": "0.65 eV"}}, "failed": {"barrier for electrons": "an error in a change of 1.63 eV, against a bar of 0.50 and 1.60 for predicting no change"}}, "known_limit": "Against 12 measured cases on GaN and SiC, ten of this method's conduction edges were within about 0.8 eV, as often high as low. MgO's was about 3 eV too low, and that of an oxide of Al and Ti 1.5 eV too high. So a change in the barrier for electrons between insulators was no better than predicting none.", "caveats": ["By our own rule, a cell is partly crystallised if its cations' strongest Bragg peak is over half a perfect crystal's. Glassy ones have 0.15 to 0.4 of it, and some lie between.", "The hybrid's gaps of these glasses can miss those of real films by about 2 eV either way. Silica's is 9.9 eV against a measured 8.9 (Afanas'ev and Stesmans, 2000), and MgO's barriers on GaN are 2.3 eV for holes and 0.1 for electrons, against a measured 1.2 and 2.8 (Supardan and colleagues, 2019)."], "quench_ps": 13.8, "partly_crystallised": false, "density_g_cm3": 6.278, "optical_permittivity_zz": 4.105, "gap_ev": {"r2scan": 3.54, "hse06": 4.352, "dielectric_dependent_pbe0": 5.029, "dielectric_dependent_pbe0_with_vibrations": 5.157}, "cations": {"Hf": {"anions_around": 5.583, "median_bond_angstrom": 2.064}, "Y": {"anions_around": 6.429, "median_bond_angstrom": 2.311}}, "largest_force_left_ev_angstrom": 0.022, "structure_from_learned_potential": {"lattice_angstrom": [[11.432, 0.0, 0.0], [0.0, 11.432, 0.0], [0.0, 0.0, 11.432]], "sites_fractional": [["O", 0.731, 0.2812, 0.9414], ["Hf", 0.3787, 0.0353, 0.4323], ["Y", 0.4148, 0.1373, 0.1091], ["O", 0.2528, 0.2957, 0.1478], ["Hf", 0.0064, 0.9672, 0.5404], ["O", 0.437, 0.4185, 0.5457], ["O", 0.5473, 0.9988, 0.0792], ["Hf", 0.3779, 0.4131, 0.0833], ["O", 0.9702, 0.1361, 0.8404], ["O", 0.4949, 0.6895, 0.2343], ["Y", 0.9295, 0.1827, 0.2385], ["O", 0.2576, 0.7978, 0.2678], ["O", 0.3283, 0.8882, 0.5007], ["O", 0.3818, 0.7259, 0.7415], ["Y", 0.5741, 0.39, 0.8793], ["Y", 0.6201, 0.3728, 0.5795], ["O", 0.4422, 0.9762, 0.8046], ["N", 0.4369, 0.2845, 0.974], ["Y", 0.0104, 0.7518, 0.7415], ["O", 0.6353, 0.8133, 0.7573], ["O", 0.7684, 0.7328, 0.3192], ["Y", 0.7081, 0.1261, 0.0742], ["O", 0.0639, 0.3527, 0.6449], ["Y", 0.8453, 0.4168, 0.0346], ["O", 0.8062, 0.341, 0.6549], ["O", 0.2694, 0.172, 0.4757], ["O", 0.6944, 0.5241, 0.9707], ["O", 0.9098, 0.5021, 0.8325], ["O", 0.3375, 0.8041, 0.0076], ["O", 0.9577, 0.5658, 0.1279], ["Y", 0.119, 0.4685, 0.1977], ["Y", 0.7651, 0.1833, 0.7782], ["Y", 0.1103, 0.1972, 0.0256], ["N", 0.8145, 0.6731, 0.6521], ["O", 0.4919, 0.674, 0.5238], ["O", 0.3151, 0.0832, 0.2705], ["O", 0.1247, 0.6528, 0.8758], ["Y", 0.9041, 0.263, 0.505], ["O", 0.7437, 0.0664, 0.6221], ["Y", 0.4263, 0.5209, 0.3851], ["Y", 0.7209, 0.651, 0.8275], ["O", 0.7358, 0.4973, 0.1951], ["O", 0.016, 0.132, 0.5932], ["O", 0.8636, 0.8779, 0.5028], ["O", 0.0512, 0.5825, 0.6425], ["Y", 0.678, 0.0601, 0.4368], ["Hf", 0.9136, 0.9752, 0.9116], ["O", 0.6417, 0.8659, 0.5281], ["Y", 0.0111, 0.7177, 0.0223], ["Y", 0.4725, 0.8521, 0.6286], ["Hf", 0.2114, 0.2341, 0.3246], ["O", 0.0075, 0.332, 0.1072], ["Y", 0.6015, 0.8678, 0.2168], ["Y", 0.126, 0.4714, 0.4885], ["N", 0.2534, 0.5643, 0.0968], ["Y", 0.8903, 0.8878, 0.3047], ["O", 0.0458, 0.3039, 0.3661], ["O", 0.8735, 0.7788, 0.9039], ["Y", 0.1123, 0.4735, 0.7996], ["Y", 0.6777, 0.6749, 0.4959], ["O", 0.7827, 0.2825, 0.1782], ["N", 0.7393, 0.0174, 0.8931], ["O", 0.304, 0.4959, 0.7702], ["O", 0.0695, 0.5956, 0.3494], ["Y", 0.8763, 0.5746, 0.3078], ["Hf", 0.6003, 0.5842, 0.1118], ["O", 0.7464, 0.9919, 0.237], ["O", 0.2441, 0.0476, 0.033], ["Hf", 0.3406, 0.7084, 0.1522], ["O", 0.626, 0.7532, 0.0465], ["Y", 0.4245, 0.149, 0.7289], ["Hf", 0.6465, 0.3496, 0.2742], ["Y", 0.1919, 0.7587, 0.45], ["Hf", 0.0955, 0.1978, 0.7347], ["Hf", 0.7622, 0.8956, 0.6584], ["Y", 0.2575, 0.9429, 0.879], ["O", 0.6321, 0.4921, 0.4155], ["O", 0.1094, 0.8406, 0.6056], ["O", 0.2359, 0.0994, 0.7575], ["O", 0.583, 0.2546, 0.735], ["Hf", 0.422, 0.5633, 0.6523], ["O", 0.9215, 0.079, 0.0632], ["O", 0.4874, 0.0704, 0.5669], ["Y", 0.3178, 0.6392, 0.8948], ["O", 0.0084, 0.8465, 0.1582], ["N", 0.5012, 0.445, 0.206], ["O", 0.8868, 0.09, 0.4018], ["O", 0.0756, 0.9205, 0.3829], ["Hf", 0.8879, 0.5105, 0.6512], ["O", 0.2541, 0.4091, 0.3471], ["O", 0.4673, 0.5484, 0.9903], ["O", 0.1041, 0.1293, 0.22], ["O", 0.5233, 0.982, 0.3456], ["Y", 0.1646, 0.9533, 0.1984], ["O", 0.9263, 0.9304, 0.7202], ["O", 0.899, 0.4686, 0.4741], ["Y", 0.5829, 0.9018, 0.9197], ["O", 0.6989, 0.2583, 0.4275], ["O", 0.5698, 0.2071, 0.2056], ["O", 0.1405, 0.3032, 0.8722], ["O", 0.0784, 0.8879, 0.9048], ["O", 0.2762, 0.5955, 0.5062], ["N", 0.5868, 0.524, 0.7194]]}, "structure_after_r2scan": {"lattice_angstrom": [[11.698, -0.185, -0.136], [-0.185, 11.401, 0.373], [-0.136, 0.373, 11.178]], "sites_fractional": [["O", 0.721, 0.2701, 0.9447], ["Hf", 0.3733, 0.0286, 0.4172], ["Y", 0.4459, 0.1212, 0.134], ["O", 0.2423, 0.3382, 0.1732], ["Hf", 0.0102, 0.9749, 0.53], ["O", 0.4314, 0.4069, 0.5584], ["O", 0.5626, 0.997, 0.0676], ["Hf", 0.3814, 0.4237, 0.0998], ["O", 0.9495, 0.1304, 0.8371], ["O", 0.4818, 0.683, 0.2376], ["Y", 0.9609, 0.196, 0.2235], ["O", 0.2387, 0.82, 0.2514], ["O", 0.3273, 0.8759, 0.4964], ["O", 0.413, 0.7124, 0.7456], ["Y", 0.5599, 0.3697, 0.8914], ["Y", 0.6126, 0.3696, 0.5882], ["O", 0.4289, 0.9753, 0.7822], ["N", 0.4054, 0.2844, 0.004], ["Y", 0.9929, 0.7425, 0.726], ["O", 0.642, 0.8184, 0.7487], ["O", 0.7531, 0.7406, 0.3099], ["Y", 0.7253, 0.1127, 0.0851], ["O", 0.0457, 0.3569, 0.6487], ["Y", 0.8532, 0.4143, 0.0241], ["O", 0.7997, 0.3355, 0.6563], ["O", 0.2718, 0.1487, 0.5017], ["O", 0.6886, 0.5125, 0.9718], ["O", 0.9146, 0.4942, 0.8334], ["O", 0.3604, 0.8094, 0.9955], ["O", 0.9608, 0.5532, 0.118], ["Y", 0.1169, 0.4705, 0.2007], ["Y", 0.75, 0.1751, 0.7808], ["Y", 0.1937, 0.2243, 0.0356], ["N", 0.8081, 0.6556, 0.6451], ["O", 0.4981, 0.6673, 0.5231], ["O", 0.3524, 0.1594, 0.2874], ["O", 0.1267, 0.6689, 0.8637], ["Y", 0.8955, 0.2619, 0.4968], ["O", 0.7427, 0.0729, 0.6099], ["Y", 0.4314, 0.5208, 0.3886], ["Y", 0.7021, 0.637, 0.8113], ["O", 0.7421, 0.5106, 0.2012], ["O", 0.0222, 0.137, 0.5857], ["O", 0.8711, 0.8741, 0.5022], ["O", 0.0461, 0.5847, 0.6344], ["Y", 0.6585, 0.074, 0.4101], ["Hf", 0.9083, 0.9637, 0.9128], ["O", 0.6444, 0.871, 0.5065], ["Y", 0.0225, 0.7144, 0.022], ["Y", 0.4795, 0.842, 0.6144], ["Hf", 0.2201, 0.2438, 0.3485], ["O", 0.0242, 0.3296, 0.0845], ["Y", 0.5987, 0.8527, 0.2166], ["Y", 0.1275, 0.4757, 0.493], ["N", 0.2564, 0.5833, 0.102], ["Y", 0.8765, 0.9025, 0.2992], ["O", 0.0519, 0.3133, 0.3624], ["O", 0.8902, 0.7759, 0.9012], ["Y", 0.1059, 0.4782, 0.8035], ["Y", 0.6796, 0.6714, 0.4837], ["O", 0.8014, 0.288, 0.1834], ["N", 0.7435, 0.0069, 0.9026], ["O", 0.2939, 0.5, 0.7761], ["O", 0.08, 0.5996, 0.3468], ["Y", 0.8927, 0.6086, 0.2873], ["Hf", 0.6047, 0.5816, 0.1072], ["O", 0.7224, 0.9885, 0.2513], ["O", 0.2706, 0.045, 0.0528], ["Hf", 0.3352, 0.7289, 0.1555], ["O", 0.6219, 0.7519, 0.0441], ["Y", 0.3989, 0.1444, 0.681], ["Hf", 0.665, 0.3555, 0.2791], ["Y", 0.1828, 0.7618, 0.4453], ["Hf", 0.0793, 0.1978, 0.7428], ["Hf", 0.763, 0.9044, 0.641], ["Y", 0.2603, 0.954, 0.8926], ["O", 0.6249, 0.491, 0.4233], ["O", 0.1056, 0.845, 0.602], ["O", 0.2241, 0.1078, 0.7697], ["O", 0.5609, 0.2361, 0.7416], ["Hf", 0.4175, 0.5551, 0.6569], ["O", 0.9195, 0.0362, 0.105], ["O", 0.4935, 0.0642, 0.535], ["Y", 0.318, 0.6432, 0.8952], ["O", 0.9755, 0.7895, 0.1905], ["N", 0.5142, 0.438, 0.2133], ["O", 0.8883, 0.0978, 0.3897], ["O", 0.067, 0.9306, 0.3711], ["Hf", 0.8871, 0.4985, 0.6423], ["O", 0.2624, 0.4117, 0.3761], ["O", 0.4678, 0.5447, 0.9878], ["O", 0.1337, 0.1338, 0.2238], ["O", 0.4887, 0.9731, 0.3051], ["Y", 0.1183, 0.9513, 0.1704], ["O", 0.9246, 0.9283, 0.7205], ["O", 0.8949, 0.4738, 0.4618], ["Y", 0.5721, 0.8995, 0.909], ["O", 0.7012, 0.2649, 0.4376], ["O", 0.6014, 0.1956, 0.2264], ["O", 0.1374, 0.303, 0.8682], ["O", 0.0859, 0.9059, 0.9731], ["O", 0.2788, 0.6015, 0.5125], ["N", 0.5783, 0.5058, 0.7297]]}, "run_times": ["r²SCAN and HSE06 on the channel's crystal in our DFT code (8 atoms): 8 s on 16 vCPUs (Intel Xeon).", "melt, quench and vibrations of the glass with PET-MAD, 6 runs (103 atoms): 1,022 to 2,383 s each on 4 vCPUs (AMD EPYC, Intel Xeon).", "r²SCAN relaxation of the glass in our DFT code, 6 runs (103 atoms): 270 to 509 s each on 16 vCPUs (AMD EPYC, Intel Xeon).", "levels of the glass in our DFT code, once with HSE06 and twice with dielectric-dependent PBE0, 6 runs (103 atoms): 287 to 366 s each on 16 vCPUs (AMD EPYC).", "melt and quench of the insulator on the channel with PET-MAD, 10 runs (272 atoms): 714 to 2,335 s each on 16 vCPUs (AMD EPYC, Intel Xeon).", "r²SCAN relaxation of the stack in our DFT code, 10 runs (368 atoms): 187 to 953 s each on 16 vCPUs (AMD EPYC, Intel Xeon)."]}